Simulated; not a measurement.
{"formula": "CaZn2As2", "space_group": "P-3m1", "property": "point defect", "of": {"defect": "As on Zn's site"}, "method": {"name": "HSE06 supercell at one k-point, with the atoms held where r²SCAN left them after a search in PBEsol, and corrected for its size", "program": "VASP 6.6.1, with our DFT code for the band gap and the permittivities, and pydefect 0.10.1 for the correction", "known_error": "This sort of defect wasn't checked systematically, but donors' levels deeper than 0.1 eV were 0.3 eV from measured ones on average, and anion vacancies' 0.5 eV."}, "notes": ["Charges from +3 to +1 were calculated, in a supercell of 50 atoms whose images lie 10.0 Å apart. There, at one mean-value k-point, away from Γ, VASP relaxed ten defect structures with PBEsol, and then, with r²SCAN, the best at each charge that the defect held. A relaxation stops, often at its first step in the second functional, once it is predicted to gain under 4 meV more in the first or 8 meV in the second, and that gain is counted. One that runs out of steps may have up to 50 meV left. The size correction (after Kumagai and Oba) uses a static permittivity of 18 to 21 by axis.", "VASP then ran HSE06 on one of the defect's structures and on the perfect cell, with the atoms held. Those are the states that were stable in r²SCAN or might become so, and the hybrid hasn't tested any other charge. The valence-band top is the perfect cell's highest level, moved by r²SCAN's step from its k-point to the true top, and the gap of 1.3 eV is HSE06's by our DFT code.", "Only the nearest neighbours are listed, so longer bonds may be left out.", "A shallow level's depth isn't the hybrid's own, since the model takes its mass and permittivity from the study in r²SCAN."], "caution": "Some of these results are doubtful; see the notes after them.", "structure": {"cell": {"a": 4.146, "c": 6.99}, "sites": [["Ca", "1a", 0, 0, 0], ["Zn", "2d", "1/3", "2/3", 0.3691], ["As", "2d", "1/3", "2/3", 0.7404]], "relaxed_in": "r²SCAN", "starting_structure": "a measured one from the Crystallography Open Database"}, "values": {"host_band_gap_eV": 1.28, "stable_charges": [1, 0], "further_charges_may_be_stable": true, "transition_levels": [{"charges": "+1/0", "above_valence_band_eV": 1.28, "below_conduction_band_eV": 0.0, "kind": "shallow donor"}]}, "ground_state": {"method": "r²SCAN", "program": "our DFT code", "energy_above_hull_meV_per_atom": 0, "magnetic_order": "none"}, "notes_on_the_results": {"notes": ["As the Fermi level rises through the gap, the defect's charge goes from +1 to 0. (+1/0) is shallow: no supercell had that charge, and a hydrogen-like model with a calculated band mass of 0.2 free-electron masses binds it by under 0.01 eV. No negative state was found to be stable in the gap.", "Counting from the valence-band top, the study from r²SCAN's energies, in the same gap, has (+1/0) shallow, under 0.01 eV from the conduction-band bottom by a hydrogen-like model.", "At a charge of +1, it has 4 As at 2.57 to 2.66 Å and 3 Zn at 3.08 to 3.14 Å, where Zn had 4 As at 2.51 to 2.60 Å and 3 Zn at 3.01 Å.", "No run was made at a charge of 0, so a deeper state there isn't ruled out. No run was made at a negative charge, since the search stops where PBEsol shows no level of the defect's own for more electrons, so such a state isn't ruled out.", "The remaining notes are on the crystal's structure and ground state.", "At its size, the gap in r²SCAN is typically 20 to 40% too narrow, by our tests, and can be under half the real one."]}, "run_times": {"this_property": ["Our DFT code, r²SCAN single point (5 atoms, 144 k-points): 6 s on 4 vCPUs (AMD EPYC).", "Our DFT code, HSE06 single point with band energies (5 atoms, 196 k-points, bands at 1 k-point): 22 s on 16 vCPUs (AMD EPYC).", "Our DFT code, r²SCAN single point with band energies (5 atoms, 240 k-points, bands at 4 k-points): 5 s on 4 vCPUs (AMD EPYC).", "Our DFT code, r²SCAN DFPT Γ-point phonons, permittivity and Born charges with their ground state (5 atoms, 243 k-points, 1,125-point k-mesh for the density and further k-points of its own for the field's response): 39 s on 16 vCPUs (AMD EPYC).", "pydefect, finite-size charge corrections, 12 runs: 2 s each on 4 vCPUs (AMD EPYC), summing to 24 s.", "Its runs, timed or not, include those on the perfect crystal, and the semilocal search for the defect's structures."]}}